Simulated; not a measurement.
{"material": "P4/nmm LaOF(001) on Fm-3m Cu(100)", "what": "A dielectric film's permittivity, and the inverse capacitance of its ideal interface, calculated in r²SCAN+rVV10", "check_against_measurements": "The interface capacitance from this method failed its check against measurements, so it is only an ideal, abrupt interface's and shouldn't be taken for a real device's. On six measured capacitors it did worse than guessing, being about 60 m²/F too low for two of amorphous Al₂O₃, for which sapphire stood in, and from 7 too low to 9 too high for the others. The permittivities were far better than guessing, but also missed the bars that were set beforehand: the static one through a few crystals with soft modes, and the electronic one narrowly.", "cell": {"method": "Both lattices are from r²SCAN+rVV10 in VASP, and the electrode is strained to fit the film. This is the pair's smallest fit, whose faces needn't be those that would grow. The learned potential PET-MAD, with D3's dispersion, relaxed 32 placings and chose the endings and how the two lie. r²SCAN+rVV10 in our DFT code then relaxed the stack to 0.01 eV/Å, within any symmetry that it nearly had, and with the electrode's last 3 Å held where that potential left it. The DFT runs have no spin. It wasn't searched for unstable modes, and nothing tests whether the two would react.", "film": {"bulk_lattice_lengths_A": [4.059, 4.059, 5.797], "atoms": 48, "thickness_between_outer_atoms_A": 22.2, "plane_at_the_interface_before_relaxing": "2 F"}, "electrode": {"bulk_lattice_lengths_A": [3.569, 3.569, 3.569], "atoms": 30, "thickness_between_outer_atoms_A": 8.7, "plane_at_the_interface_before_relaxing": "5 Cu", "strain_in_the_plane": "+1.7% and +1.7%"}, "shortest_distance_across": "2.05 Å, from the electrode's Cu to the film's F"}, "definitions": "The permittivity is along the film's normal. For a film of thickness t, 1/C per area is t/(ε ε₀) plus this one interface's inverse capacitance, and a capacitor's other interface adds its own. t counts from where the film would begin if all its atoms had the density of its middle, and each Å by which that plane is moved into the film adds 11.29/ε m²/F. A negative value only means that the film acts thinner than t. The added oxide thickness is the same quantity in Å of SiO₂. The electrode's imperfect screening is included. A small part of that, the Fermi level's rise within its bands, was worked out from its levels outside the program. Here t counts from 1.34 Å above the electrode's highest atom. Our DFT code's own output counts t from the input's dielectric_boundary, midway between the two sides, and lacks that small part, so it prints another value.", "with_relaxed_ions": {"method": "r²SCAN+rVV10, on 5×5 k-points with 0.15 eV of Gaussian smearing. A charged sheet over the film draws in 3×10¹² electrons per cm², and the values come from a straight line through the potential's change in the film. The ions relax in its field, at 0 K, with the film free along its normal and in shear but clamped in its plane. Constant forces cancel those that the first relaxation left.", "program": "Our DFT code (PAW, 500 eV)", "known_error": "The permittivity was a median of 4% from measurements at room temperature, on 39 crystals, but four of the five measured above 30 came out 18 to 110% too high. The inverse capacitance failed its check, and in trials on about 40 stacks a thicker film, a tighter relaxation or an electrode's finer k-mesh moved it by up to 0.8 m²/F, but for one that then fell into another structure.", "warnings": ["Some of these results are doubtful; see the notes after them."], "errors_from_the_lines_bend_and_any_leak_alone": {"permittivity": 0.5, "inverse_capacitance_m2_per_F": 0.6}, "static_permittivity": 10.7, "inverse_interface_capacitance_m2_per_F": 0.8, "added_oxide_thickness_A": 0.3, "notes_on_the_results": {"warnings": ["The gate stack's results may be inaccurate because the permittivity varies by 4.9% near the middle of the film. Use a thicker film of one material."]}}, "with_frozen_ions": {"method": "r²SCAN+rVV10, on 5×5 k-points with 0.15 eV of Gaussian smearing. A charged sheet over the film draws in 3×10¹² electrons per cm², and the values come from a straight line through the potential's change in the film. The ions are frozen.", "program": "Our DFT code (PAW, 500 eV)", "known_error": "The permittivity was 5% too high on average, against 36 measured crystals. This inverse capacitance wasn't compared with measurements. A k-mesh twice as fine moved it by up to 0.3 m²/F on ten electrodes. VASP repeated it within 0.5 on five of the six stacks that had a value in both codes.", "warnings": ["Some of these results are doubtful; see the notes after them."], "errors_from_the_lines_bend_and_any_leak_alone": {"permittivity": 0.06, "inverse_capacitance_m2_per_F": 0.8}, "electronic_permittivity": 3.15, "inverse_interface_capacitance_m2_per_F": 0.0, "added_oxide_thickness_A": 0.0, "notes_on_the_results": {"warnings": ["The gate stack's results may be inaccurate because the permittivity varies by 1.8% near the middle of the film. Use a thicker film of one material."]}}, "bulk_crystal": {"method": "The dielectric response of the film's bulk crystal in r²SCAN+rVV10, along the film's normal, at 0 K and in a fixed cell", "program": "our DFT code", "known_error": "Against measurements, the electronic value was 5% too high on average (41 crystals). The static one was a median of 5% off (43), but up to 60% too high where a mode is soft, and over three times too high in rutile.", "pressure_at_this_lattice_GPa": 0.3, "static_permittivity": 10.7, "electronic_permittivity": 3.15}, "structure": {"about": "As relaxed above. The first 48 atoms are the film's.", "cell_in_the_plane_A": [[4.059, 4.059], [-4.059, 4.059]], "symbols": "F La O O La F F La O O La F F La O O La F F La O O La F F La O O La F F La O O La F F La O O La F F La O O La F Cu Cu Cu Cu Cu Cu Cu Cu Cu Cu Cu Cu Cu Cu Cu Cu Cu Cu Cu Cu Cu Cu Cu Cu Cu Cu Cu Cu Cu Cu", "positions_A": "-4.10 4.18 38.91; -0.04 2.15 37.57; -0.04 0.12 36.17; -2.07 6.21 36.45; -2.07 4.18 35.04; -0.04 0.13 33.33; 1.99 2.15 33.45; -0.04 2.16 31.74; -0.04 0.13 30.47; 1.99 2.16 30.50; -2.07 4.18 29.23; -0.04 0.13 27.57; 1.99 2.16 27.59; -0.04 2.16 25.94; -0.04 0.13 24.67; 1.99 2.16 24.68; -2.07 4.18 23.42; -0.04 0.13 21.77; 1.98 2.16 21.77; -0.01 2.16 20.13; -0.05 0.14 18.87; 1.98 2.16 18.79; -2.08 4.10 17.65; -0.63 2.10 16.67; -0.04 4.18 38.91; -0.04 6.21 37.57; -0.04 4.18 36.17; 1.99 6.21 36.45; 1.99 4.18 35.04; -0.04 4.18 33.33; -2.07 2.15 33.45; -0.04 6.21 31.74; -0.04 4.19 30.47; -2.07 2.16 30.51; 1.99 4.19 29.23; -0.04 4.19 27.57; -2.07 2.16 27.59; -0.05 6.22 25.94; -0.04 4.19 24.67; -2.07 2.16 24.70; 1.99 4.20 23.42; -0.04 4.19 21.76; -2.07 2.16 21.82; -0.08 6.22 20.13; -0.04 4.19 18.84; -2.07 2.16 19.03; 1.99 4.29 17.65; 0.53 6.30 16.66; -1.68 3.42 6.00; -2.50 5.04 7.67; -1.68 3.42 9.41; -2.49 5.04 11.14; -1.70 3.38 12.89; -2.44 5.05 14.50; 0.75 2.61 6.00; -0.06 4.23 7.67; 0.75 2.61 9.41; -0.06 4.23 11.14; 0.72 2.60 12.84; -0.06 4.23 14.51; 1.56 5.04 6.00; 0.75 6.67 7.67; 1.56 5.04 9.41; 0.75 6.67 11.13; 1.58 5.08 12.89; 0.70 6.70 14.65; -0.06 0.17 6.00; -0.87 1.80 7.67; -0.06 0.17 9.41; -0.88 1.79 11.13; -0.06 0.17 12.88; -0.82 1.76 14.65; -0.87 5.86 6.00; 2.37 3.42 7.67; -0.87 5.86 9.41; 2.37 3.42 11.14; -0.84 5.86 12.84; 2.32 3.40 14.49"}, "notes_on_the_results": {"warnings": ["At the interface, 1 F of the film's atoms lost at least half of their bonds within it."]}, "run_times": ["structure search with the learned potential PET-MAD and D3 (78 atoms): 201 s on 16 vCPUs (AMD EPYC).", "r²SCAN+rVV10 relaxation of the stack in our DFT code (78 atoms): 437 s on 16 vCPUs (AMD EPYC).", "r²SCAN+rVV10 gating of the stack with frozen ions in our DFT code (78 atoms): 814 s on 16 vCPUs (AMD EPYC).", "r²SCAN+rVV10 gating of the stack with relaxed ions in our DFT code (78 atoms): 1,979 s on 32 vCPUs (AMD EPYC).", "r²SCAN+rVV10 dielectric response of the bulk crystal in our DFT code (6 atoms): 29 s on 16 vCPUs (AMD EPYC)."]}